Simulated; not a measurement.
{"defect": "a vacancy of N", "place": "1.1 Å inside the electrode from interface 1", "stack": "orthorhombic Hf₀.₅Zr₀.₅O₂ between TiN(111) electrodes with 5.6 more O per nm²", "series": ["The electrode's outermost N site at interface 1, in a stack of orthorhombic Hf₀.₅Zr₀.₅O₂ between TiN(111) electrodes with 5.6 more O per nm², by what takes it", "A vacancy of N, in a stack of orthorhombic Hf₀.₅Zr₀.₅O₂ between TiN(111) electrodes with 5.6 more O per nm², by its depth"], "model": "The clean cell has 374 atoms and an area of 160 Å², with sides of 15.2 and 10.5 Å. It repeats the electrode and the oxide with no vacuum, so it's a shorted capacitor with two interfaces, whose outer planes of metal are 18.1 Å apart. The electrode is 7 atomic planes of rock-salt TiN(111), ending in Ti. It's strained by +1.6% and +1.3% in the plane, to fit the oxide, which has r²SCAN's lattice. The oxide has 9 O atoms beyond its formula for each interface. Its interior is polarised across the layers, from interface 2 towards interface 1, and its planes of Hf and Zr alternate. From interface 1 to 2, its planes of 12 cations have 20, 24, 25, 24, 24, 24 and 21 O atoms before, between and after them. The oxide's first layer at interface 1 is polarised the other way, which makes a head-to-head wall about 5 Å in, with an extra O atom. The learned potential PET-MAD annealed its faces from 2200 K, with springs that kept the electrode whole and the layers from mixing. r²SCAN took the lowest of 3 such stacks, tried 14 local disturbances on it (none of the last round lowered it by over 0.06 eV), and relaxed its atoms and period. It is one model, and a real interface has many structures. The Zr atoms at the head-to-head wall can trap electrons, which then count in the charge state of a defect beside them.", "method": "Plane-wave PAW DFT, with waves that fade out about a cutoff of 510 eV and end at 561, a shifted 2×2×1 k-mesh and 0.2 eV of Gaussian smearing, extrapolated to none. The meta-GGA r²SCAN relaxed all the atoms. The screened hybrid HSE06, the meta-GGA LAK and the GGA PBEsol are single points on its structures. Each functional's last run had a search for lower electronic states, and a free spin unless a note says otherwise. A hybrid gives the oxide the widest gap of these, and is the least suited to the metal. The learned potential PET-MAD relaxed 16 starts at this site. r²SCAN relaxed 1 of the resulting forms. Before r²SCAN's lowest form was chosen, another learned potential relaxed 64 distortions of the best so far, which gave no new form to try. The lattice is the clean stack's. Every formation energy includes r²SCAN's step to a 4×4×1 mesh, which is −0.03 eV. The oxide's band edges are its bulk's in the same functional, lined up by the potential at its inner atoms. The cell is neutral, so any charge on the defect comes from the electrodes, whose Fermi level sets it. Every value is for this cell's 6.3 × 10¹³ defects per cm², with no correction to a lone defect. Inside the oxide that density favours smaller charges, lowers a positive defect's levels and raises a negative one's. No value has vibrations or temperature.", "known_errors": "Against 10 measured barriers for electrons, in stacks with stoichiometric interfaces, HSE06 was 1.34 eV off on average (42% of their size), mostly too low. That failed our check, as it did no better between like cases than predicting no change. Against 8 measured barriers for electrons, in stacks with oxidised interfaces, HSE06 was 0.80 eV off on average (25% of their size), mostly too low. That failed our check, as it did no better between like cases than predicting no change. A defect's shift of the barrier had the measured sign in 9 of 9 cases in HSE06, as a median over sites, though 7 of those medians were under 0.1 eV. No formation energy or size of a shift was checked. Where this model's barriers differ from a real gate's, a defect inside the oxide can take another charge there, and its energy differs by about its charge times that. In r²SCAN, doubling the cell's area (at one k-point) lowered the formation energies of charged defects inside the oxide by 0.07 to 0.21 eV in HfO₂ (four cases, averaging 3.5% of their mean size) and by 0.4 to 0.5 eV in SiO₂ (three, 23%). It moved two in amorphous Al₂O₃ by −0.1 and +0.7 eV, the second of which had rebuilt the small cell's glass, and two at an interface by up to 0.06 eV. A harder search, from other random starts, agreed within 0.02 eV in 22 of 23 sampled cases, and lowered one O vacancy in a glass by 1.4 eV (23%). Both used only PET-MAD. Further starts from another learned potential lowered 5 of 50 cases by over 0.1 eV, by a median of 0.4 eV (19%) and up to 4.8, and the method says whether this case had those. No search annealed, so a lower form can still be missed, above all in a glass.", "notes": ["In LAK, r²SCAN and PBEsol the oxide's inner atoms hold a little charge at the Fermi level, in the tails of the electrode's states or in states of their own.", "The clean oxide has filled states of its own in its gap, 1.1 eV under the Fermi level in r²SCAN.", "With a free spin HSE06 makes a false magnet of this electrode (0.19 μB on its average atom), so its values here have no spin."], "conventions": "A formation energy exchanges atoms with N₂ molecules. Edges and peaks count from the Fermi level, and the near atoms' places from the defect, with z rising through the oxide from interface 1 to 2. The barrier runs from the Fermi level to the oxide's conduction edge. The bands' shift fades towards a far electrode because the two are shorted. The barrier's shift follows that of the bands back to the nearer interface, and a positive one raises the electrode's effective work function.", "the_site_in_the_clean_stack_in_r²SCAN": [{"atom": "N102", "bonds_angstrom": ["Ti 2.05", "Ti 2.06", "Ti 2.07", "Ti 2.10", "Ti 2.11", "Ti 2.12"], "bader_charge": -1.89}], "formation_energy_eV": {"HSE06": 3.33, "LAK": 3.27, "r²SCAN": 3.59, "PBEsol": 3.57}, "electron_barrier_of_the_clean_interface_eV": {"HSE06": 0.32, "LAK": 0.12, "r²SCAN": 0.15, "PBEsol": 0.09}, "shift_of_that_barrier_eV": {"HSE06": 0.03, "LAK": 0.02, "r²SCAN": 0.02, "PBEsol": 0.01}, "agreement_of_the_functionals": {"formation_energy": "the same sign in all, with a spread of 0.32 eV, or 9% of its mean size", "shift_of_the_barrier": "within 0.02 eV of zero in some, with a spread of 0.02 eV"}, "relaxed_structure": {"r²SCAN": {"bonds_angstrom": {"Ti123": {"N118": 2.11, "N103": 2.11, "O145": 2.15, "O141": 2.18, "O144": 2.25, "Ti122": 2.89}, "Ti122": {"N105": 2.11, "O361": 2.11, "N101": 2.11, "O363": 2.19, "O144": 2.35, "Ti123": 2.89}, "Ti127": {"N107": 2.07, "O361": 2.11, "N106": 2.13, "O145": 2.13, "O146": 2.18}, "Ti85": {"N64": 2.07, "N103": 2.11, "N107": 2.12, "N63": 2.13, "N67": 2.14}, "Ti84": {"N66": 2.07, "N105": 2.07, "N106": 2.11, "N67": 2.14, "N62": 2.15}, "Ti81": {"N78": 2.07, "N118": 2.13, "N62": 2.13, "N101": 2.13, "N63": 2.14}}, "distances_across_the_vacancy_angstrom": {"Ti122–Ti84": {"now": 2.91, "clean": 2.82}, "Ti127–Ti85": {"now": 2.92, "clean": 2.85}, "Ti123–Ti85": {"now": 2.94, "clean": 2.87}, "Ti123–Ti81": {"now": 2.97, "clean": 2.88}, "Ti127–Ti84": {"now": 2.98, "clean": 2.88}, "Ti122–Ti81": {"now": 2.94, "clean": 2.89}}, "largest_move_of_a_host_atom_angstrom": {"within 5 Å": 0.1, "beyond": 0.03}, "near_atoms_angstrom": {"Ti122": [0.01, -1.67, 1.13], "Ti123": [-1.45, 0.83, 1.15], "Ti127": [1.45, 0.88, 1.13], "Ti85": [-0.01, 1.8, -1.23], "Ti81": [-1.57, -0.93, -1.24], "Ti84": [1.58, -0.94, -1.22], "O361": [1.52, -0.84, 2.35], "N67": [1.52, 0.84, -2.39], "N63": [-1.5, 0.85, -2.42], "N62": [0.0, -1.77, -2.41], "O145": [0.0, 1.79, 2.41], "N103": [-1.5, 2.61, 0.02], "N118": [-3.02, 0.0, 0.0], "N106": [3.02, -0.05, 0.04], "N107": [1.52, 2.61, 0.0], "N105": [1.51, -2.62, 0.0], "N101": [-1.5, -2.65, 0.01], "O144": [-1.66, -0.88, 2.58], "O363": [-0.01, -3.46, 2.37], "O146": [2.92, 1.58, 2.58], "O141": [-2.83, 1.75, 2.56], "N64": [0.0, 3.49, -2.41], "N78": [-3.03, -1.77, -2.43], "N66": [3.06, -1.8, -2.38]}}}, "electrons": {"HSE06": {"oxide_edges_nearest_the_defect_in_the_clean_stack_eV": {"valence": -5.24, "conduction": 0.32}, "bader_charges": {"Ti123": 1.37, "Ti122": 1.37, "Ti127": 1.43, "Ti85": 1.63, "Ti84": 1.63, "Ti81": 1.62}, "their_changes_from_the_clean_stack": {"Ti123": -0.43, "Ti122": -0.4, "Ti127": -0.38, "Ti85": -0.23, "Ti84": -0.23, "Ti81": -0.22}, "shift_of_the_oxide's_bands_eV_by_distance_from_that_interface": {"4 Å": 0.02, "6 Å": 0.02, "9 Å": 0.01, "12 Å": 0.01, "14 Å": 0.01}}, "LAK": {"oxide_edges_nearest_the_defect_in_the_clean_stack_eV": {"valence": -4.46, "conduction": 0.12}, "bader_charges": {"Ti123": 1.36, "Ti122": 1.37, "Ti127": 1.43, "Ti85": 1.65, "Ti84": 1.65, "Ti81": 1.65}, "their_changes_from_the_clean_stack": {"Ti123": -0.46, "Ti122": -0.42, "Ti127": -0.39, "Ti85": -0.22, "Ti84": -0.23, "Ti81": -0.22}, "spin_on_the_near_atoms_muB": 0.02, "shift_of_the_oxide's_bands_eV_by_distance_from_that_interface": {"4 Å": 0.02, "6 Å": 0.01, "9 Å": 0.01, "12 Å": 0.01, "14 Å": 0.01}}, "r²SCAN": {"oxide_edges_nearest_the_defect_in_the_clean_stack_eV": {"valence": -4.3, "conduction": 0.15}, "bader_charges": {"Ti123": 1.34, "Ti122": 1.33, "Ti127": 1.4, "Ti85": 1.59, "Ti84": 1.59, "Ti81": 1.59}, "their_changes_from_the_clean_stack": {"Ti123": -0.43, "Ti122": -0.4, "Ti127": -0.37, "Ti85": -0.22, "Ti84": -0.22, "Ti81": -0.21}, "spin_on_the_near_atoms_muB": 0.0, "shift_of_the_oxide's_bands_eV_by_distance_from_that_interface": {"4 Å": 0.02, "6 Å": 0.01, "9 Å": 0.01, "12 Å": 0.01, "14 Å": 0.01}}, "PBEsol": {"oxide_edges_nearest_the_defect_in_the_clean_stack_eV": {"valence": -3.78, "conduction": 0.09}, "bader_charges": {"Ti123": 1.29, "Ti122": 1.28, "Ti127": 1.34, "Ti85": 1.5, "Ti84": 1.51, "Ti81": 1.5}, "their_changes_from_the_clean_stack": {"Ti123": -0.39, "Ti122": -0.37, "Ti127": -0.34, "Ti85": -0.2, "Ti84": -0.2, "Ti81": -0.2}, "spin_on_the_near_atoms_muB": 0.0, "shift_of_the_oxide's_bands_eV_by_distance_from_that_interface": {"4 Å": 0.02, "6 Å": 0.01, "9 Å": 0.01, "12 Å": 0.0, "14 Å": 0.01}}}, "run_times": ["search of the defect's forms with the learned potential PET-MAD (373 atoms): 304 s on 16 vCPUs (AMD EPYC).", "relaxation with r²SCAN, 2 runs (373 to 374 atoms): 123 to 696 s each on 32 vCPUs (AMD EPYC).", "single point with r²SCAN, 4 runs (373 to 374 atoms): 703 to 1,621 s each on 32 vCPUs (AMD EPYC).", "relaxations with a learned potential, and not DFT (373 atoms): 6 s on one shared H100.", "single point with HSE06, 2 runs (374 atoms): 148 to 2,319 s each on one H200.", "single point with HSE06 (373 atoms): 143 s on one H100.", "single point with LAK, 2 runs (373 to 374 atoms): 1,137 to 6,310 s each on 32 vCPUs (AMD EPYC, Intel Xeon).", "single point with PBEsol, 2 runs (373 to 374 atoms): 508 to 1,072 s each on 32 vCPUs (AMD EPYC)."]}